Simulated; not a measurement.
{"formula": "Sc2O3", "space_group": "Ia-3", "property": "a dopant's or impurity's charge states, levels and formation energy", "of": {"defect": "interstitial P"}, "series": ["Guests between the atoms in Sc2O3 (Ia-3)", "P between the atoms in different crystals"], "results": {"r²SCAN": {"method": {"name": "r²SCAN supercell at one k-point, searched from several starting structures in PBEsol, corrected for its size, and set against HSE06's band edges, with the energies of the states that are stable or nearly so from a larger supercell of 160 atoms", "program": "VASP 6.6.1 for the supercells and the alignment of the band edges, and our DFT code for the host's permittivities, gap in HSE06 and competing phases, with our own scripts for the search, the relaxations and the size correction", "known_error": "As it's run here, against 10 measured levels of interstitials (all in Si or Ge), this method was 0.08 eV off on average, or 7% of the gap (18% at worst), where guessing mid-gap is 27% off. Any that it didn't find in the gap (2) count as at its edge. That passed our mark. The tests of the method as it's run here weren't blind: the calculation, and our rules for which values count, were refined after results on those cases had been seen, though nothing was fitted to them. Formation energies were checked only for 8 interstitial 3d metals in Si, and were 0.43 eV (16%) from measured ones on average, and mostly too low.", "formation_energies": "They are VASP's, all lowered by 0.13 eV, which is our DFT code's difference from it on single points at a charge of +3, each with its own elements. That is because VASP's PAW files here are lighter. At a charge of +5 the shifted energy still lies about 0.20 eV above our DFT code's."}, "values": {"host_band_gap_in_HSE06_eV": 5.69, "stable_charges": [5, 3, 1, -1, -3], "transition_levels": [{"charges": "+5/+3", "above_valence_band_eV": 2.23, "below_conduction_band_eV": 3.46}, {"charges": "+3/+1", "above_valence_band_eV": 3.41, "below_conduction_band_eV": 2.28}, {"charges": "+1/-1", "above_valence_band_eV": 3.81, "below_conduction_band_eV": 1.88}, {"charges": "-1/-3", "above_valence_band_eV": 4.55, "below_conduction_band_eV": 1.14}], "formation_energy_with_fermi_level_at_valence_band_top_eV": {"+5": -9.53, "+4": -6.6, "+3": -5.06, "+2": -0.98, "+1": 1.76, "0": 6.12, "-1": 9.37, "-2": 14.42, "-3": 18.48}, "formation_energy_with_fermi_level_in_mid_gap_eV": 3.48, "growth_for_these_energies": {"favours_the_defect": "most", "chemical_potentials_from_elements_at_0_K_eV": {"P": 0.0}, "in_equilibrium_with": ["elemental P"]}, "capture_of_a_carrier": {"charge_before": -3, "captures": "hole", "zero_phonon_line_eV": 4.06, "relaxation_energy_eV": 1.04, "mean_phonon_energy_meV": null, "huang_rhys_factor": null, "classical_barrier_to_nonradiative_capture_eV": null, "emission_peak_if_radiative_eV": 3.02, "emission_width_at_300_K_eV": null}}, "bader_charges": {"method": "Bader's partition of r²SCAN's density in our DFT code, on VASP's structures and spins, in units of e. They are usually much smaller than formal charges.", "by_the_cell's_charge": {"+5": {"guest": 3.89, "nearest_neighbours": [{"element": "O", "count": 4, "mean_charge": -1.57, "in_the_perfect_crystal": -1.4}]}, "+3": {"guest": 2.31, "nearest_neighbours": [{"element": "O", "count": 3, "mean_charge": -1.54, "in_the_perfect_crystal": -1.4}]}, "+1": {"guest": 0.95, "nearest_neighbours": [{"element": "O", "count": 2, "mean_charge": -1.47, "in_the_perfect_crystal": -1.4}]}, "−1": {"guest": -0.27, "nearest_neighbours": [{"element": "O", "count": 1, "mean_charge": -1.45, "in_the_perfect_crystal": -1.4}]}, "−3": {"guest": -1.44, "nearest_neighbours": [{"element": "Sc", "count": 4, "mean_charge": 1.94, "in_the_perfect_crystal": 2.1}, {"element": "O", "count": 1, "mean_charge": -1.29, "in_the_perfect_crystal": -1.4}]}}}, "second_code": {"method": "Our DFT code repeated the stable states in r²SCAN as single points on VASP's structures and spins, with its own PAW files and its own energies of the elements. It then searched each for a lower electronic state, with the spin free and the atoms held. The structures, the band edges, any change in a larger supercell and any hydrogen-like estimate are taken from the first calculation, so those aren't checked.", "levels_above_valence_band": {"(+5/+3)": {"VASP_eV": 2.23, "dft_eV": 2.33, "difference_as_percent_of_the_gap": 1.7}, "(+3/+1)": {"VASP_eV": 3.41, "dft_eV": 3.42, "difference_as_percent_of_the_gap": 0.3}, "(+1/−1)": {"VASP_eV": 3.81, "dft_eV": 3.79, "difference_as_percent_of_the_gap": -0.2}, "(−1/−3)": {"VASP_eV": 4.55, "dft_eV": 4.5, "difference_as_percent_of_the_gap": -0.9}}, "formation_energy_from_the_elements_in_mid_gap": {"VASP_eV": 3.6, "dft_eV": 3.48, "difference_as_percent": -3.5}, "search_by_charge": {"+5": "It found no state more than 0.05 eV lower.", "+3": "It found no state more than 0.05 eV lower.", "+1": "It found no state more than 0.05 eV lower.", "−1": "It found no state more than 0.05 eV lower.", "−3": "It found no state more than 0.05 eV lower."}}, "g0w0": {"method": "Our DFT code ran G₀W₀ from r²SCAN, without spin–orbit coupling, on the host's own cell, with a k-mesh of 2×2×2, and on the defect's closed shells, with the supercell's 80 sites and one k-point. A closed shell's quasiparticle gives the level with the atoms held, and our own code corrects that for the cell's size, taking its charge as a point. VASP's energy of the relaxation that follows is added where an electron leaves, and subtracted where one arrives. A level that takes several electrons at once is the mean of its steps. These levels weren't converged in the cell's size or checked against measurements, and a d or f level can depend strongly on the functional from which G₀W₀ starts.", "host's_gap_eV": 6.34, "levels": {"(+3/+1)": {"r²SCAN's_level_as_percent_of_HSE06's_gap": 60, "G₀W₀'s_level_above_its_valence_band_eV": 3.8, "as_percent_of_its_gap": 60, "steps": [{"from_charge": 3, "to_charge": 2, "G₀W₀'s_level_with_the_atoms_held_eV": 5.48, "r²SCAN's_relaxation_energy_eV": 0.78, "change_in_a_larger_supercell_eV": -0.08}, {"from_charge": 1, "to_charge": 2, "G₀W₀'s_level_with_the_atoms_held_eV": 1.83, "r²SCAN's_relaxation_energy_eV": 1.1, "change_in_a_larger_supercell_eV": 0.04}]}, "(−1/−3)": {"r²SCAN's_level_as_percent_of_HSE06's_gap": 80, "G₀W₀'s_level_above_its_valence_band_eV": 4.99, "as_percent_of_its_gap": 79, "steps": [{"from_charge": -1, "to_charge": -2, "G₀W₀'s_level_with_the_atoms_held_eV": 6.28, "r²SCAN's_relaxation_energy_eV": 0.68, "change_in_a_larger_supercell_eV": 0.01}, {"from_charge": -3, "to_charge": -2, "G₀W₀'s_level_with_the_atoms_held_eV": 3.5, "r²SCAN's_relaxation_energy_eV": 1.04, "change_in_a_larger_supercell_eV": -0.18}]}}}}, "HSE06": {"method": {"name": "HSE06 supercell at one k-point, with the atoms relaxed from where r²SCAN left them after a search in PBEsol, and corrected for its size, with r²SCAN's changes of energy in a larger supercell of 160 atoms", "program": "Our DFT code, after the semilocal runs in VASP 6.6.1, with our own scripts for the search, the relaxations and the size correction", "known_error": "As it's run here, against 9 measured levels of interstitials (all in Si or Ge), this method was 0.13 eV off on average, or 12% of the gap (28% at worst), where guessing mid-gap is 26% off. Any that it didn't find in the gap (2) count as at its edge. That missed our pass mark, since it lacked over a fifth of the levels. It gave no value for 1 more. The tests of the method as it's run here weren't blind: the calculation, and our rules for which values count, were refined after results on those cases had been seen, though nothing was fitted to them."}, "values": {"host_band_gap_eV": 5.71, "stable_charges": [5, 3, 1, -1, -3], "transition_levels": [{"charges": "+5/+3", "above_valence_band_eV": 2.52, "below_conduction_band_eV": 3.19}, {"charges": "+3/+1", "above_valence_band_eV": 3.57, "below_conduction_band_eV": 2.14}, {"charges": "+1/-1", "above_valence_band_eV": 3.93, "below_conduction_band_eV": 1.78}, {"charges": "-1/-3", "above_valence_band_eV": 4.63, "below_conduction_band_eV": 1.08}]}}, "DD-RSH-CAM": {"method": {"name": "DD-RSH-CAM supercell at one k-point, with the atoms relaxed from where r²SCAN left them after a search in PBEsol, and corrected for its size, with r²SCAN's changes of energy in a larger supercell of 160 atoms", "program": "Our DFT code, after the semilocal runs in VASP 6.6.1, with our own scripts for the search, the relaxations and the size correction", "known_error": "As it's run here, against 9 measured levels of interstitials (all in Si or Ge), this method was 0.23 eV off on average, or 20% of the gap (54% at worst), and mostly too high, where guessing mid-gap is 26% off. Any that it didn't find in the gap (2) count as at its edge. That missed our pass mark, since it lacked over a fifth of the levels. It gave no value for 1 more. The tests of the method as it's run here weren't blind: the calculation, and our rules for which values count, were refined after results on those cases had been seen, though nothing was fitted to them."}, "values": {"host_band_gap_eV": 7.28, "stable_charges": [5, 3, 1, -1, -3], "transition_levels": [{"charges": "+5/+3", "above_valence_band_eV": 3.52, "below_conduction_band_eV": 3.76}, {"charges": "+3/+1", "above_valence_band_eV": 4.51, "below_conduction_band_eV": 2.77}, {"charges": "+1/-1", "above_valence_band_eV": 4.81, "below_conduction_band_eV": 2.47}, {"charges": "-1/-3", "above_valence_band_eV": 5.51, "below_conduction_band_eV": 1.77}]}}}, "agreement": "The functionals r²SCAN, HSE06 and DD-RSH-CAM agree that this defect can turn positive (a donor level) or negative (an acceptor level), and that it is stable at a charge of +5, +3, +1, −1 and −3. A level counts here however deep it is, and needn't dope the crystal. Of the levels that can be compared, (+5/+3) differs most: r²SCAN, HSE06 and DD-RSH-CAM put it 39%, 44% and 48% of the way up their gaps, and differ by 9% of the gap. These results aren't independent: the hybrids start from r²SCAN's structures and spins, or from each other's, and try no other charge, and r²SCAN takes HSE06's band edges.", "formation_energy_from_the_elements_in_mid_gap": {"about": "The guest comes from its element at 0 K, and any atom that it replaces returns to its own, so no compound limits their chemical potentials. The Fermi level is in the middle of HSE06's gap, and each method has its own lowest charge there. The elements have r²SCAN's structures and magnetic orders in each method, but for weak moments and moves worth under 0.05 eV, and any change that r²SCAN found in a larger supercell is added in each. Unless it's noted otherwise, the r²SCAN and rev-vdW-DF2 values are VASP's, shifted by our DFT code's difference from it on single points in r²SCAN. The HSE06 value comes from the same code and supercells as its levels, with no dispersion forces. The rev-vdW-DF2 value comes from single points in VASP on r²SCAN's structures and spins, at each charge within 0.5 eV of the lowest in r²SCAN. HSE06's and rev-vdW-DF2's formation energies haven't been checked against measurements.", "r²SCAN": {"program": "VASP, shifted towards our DFT code", "charge": 3, "energy_eV": 3.48}, "HSE06": {"program": "our DFT code", "charge": 3, "energy_eV": 3.16, "by_charge_with_fermi_level_at_valence_band_top_eV": {"+5": -10.45, "+3": -5.41, "+1": 1.73, "−1": 9.6, "−3": 18.86}}, "rev-vdW-DF2": {"program": "VASP, shifted towards our DFT code", "charge": 3, "energy_eV": 3.69}, "agreement": {"on_the_sign": "they agree", "spread_eV": 0.53, "spread_as_percent_of_the_mean_size": 15}}, "explaining_quantities": {"about": "These are for the first supercell, and the charges that came out stable, except those whose energy is only an estimate. Each functional relaxes from the last one's structure, and stops once it's predicted to gain under 8 meV more (16 in r²SCAN, after its first step), so distances may be a few hundredths of an Å off its own minimum, or still the last one's. One k-point can split bonds that should be equal, by as much as 6% for a soft centre in a narrow gap, and so a splitting of that size doesn't show a real distortion. A guest's move off its site may be false too. Orbitals are Kohn–Sham ones at the supercell's one k-point, which misses the band edges, and count from that functional's own valence-band top with no correction for the cell's charge, so they aren't transition levels. The nearest atoms needn't all be bonded.", "host_band_edges_on_r²SCAN's_structure_with_the_mean_potentials_aligned": {"r²SCAN": {"valence_band_top_eV": 0.0, "conduction_band_bottom_eV": 4.45}, "HSE06": {"valence_band_top_eV": -0.68, "conduction_band_bottom_eV": 5.02}}, "host_static_permittivity_in_r²SCAN_principal_values": [15.6, 15.6, 15.6], "r²SCAN": {"moments_and_shares": "within VASP's atomic spheres", "by_charge": {"+5": {"nearest_atoms_Å": {"O": [1.53, 1.53, 1.54, 1.54]}, "largest_move_of_a_host_atom_Å": 0.79, "the_cell's_moment_μB": 0, "highest_filled_orbital": {"eV": -0.19, "percent_on_the_guest": 0}, "lowest_empty_orbital": {"eV": 4.33, "percent_on_the_guest": 1}}, "+3": {"nearest_atoms_Å": {"O": [1.61, 1.62, 1.62], "Sc": [2.59]}, "largest_move_of_a_host_atom_Å": 0.96, "the_cell's_moment_μB": 0, "highest_filled_orbital": {"eV": 0.66, "percent_on_the_guest": 24}, "lowest_empty_orbital": {"eV": 4.33, "percent_on_the_guest": 0}}, "+1": {"nearest_atoms_Å": {"O": [1.72, 1.73, 2.48], "Sc": [2.49]}, "largest_move_of_a_host_atom_Å": 1.36, "the_cell's_moment_μB": 0, "highest_filled_orbital": {"eV": 1.86, "percent_on_the_guest": 34}, "lowest_empty_orbital": {"eV": 4.62, "percent_on_the_guest": 1}}, "-1": {"nearest_atoms_Å": {"O": [1.66], "Sc": [2.32, 2.34, 2.46]}, "largest_move_of_a_host_atom_Å": 1.74, "the_cell's_moment_μB": 0, "highest_filled_orbital": {"eV": 1.99, "percent_on_the_guest": 34}, "lowest_empty_orbital": {"eV": 4.36, "percent_on_the_guest": 7}}, "-3": {"nearest_atoms_Å": {"Sc": [2.26, 2.32, 2.49, 2.5], "O": [2.7, 2.8, 2.81]}, "largest_move_of_a_host_atom_Å": 2.37, "the_cell's_moment_μB": 0, "highest_filled_orbital": {"eV": 2.51, "percent_on_the_guest": 35}, "lowest_empty_orbital": {"eV": 4.74, "percent_on_the_guest": 0}}}}, "HSE06": {"moments_and_shares": "Hirshfeld's and Voronoi's, in our DFT code", "by_charge": {"+5": {"nearest_atoms_Å": {"O": [1.53, 1.53, 1.54, 1.54]}, "largest_move_of_a_host_atom_Å": 0.79, "the_cell's_moment_μB": 0, "highest_filled_orbital": {"eV": -0.19, "percent_on_the_guest": 0}, "lowest_empty_orbital": {"eV": 5.59, "percent_on_the_guest": 1}}, "+3": {"nearest_atoms_Å": {"O": [1.61, 1.61, 1.61], "Sc": [2.6]}, "largest_move_of_a_host_atom_Å": 0.95, "the_cell's_moment_μB": 0, "highest_filled_orbital": {"eV": 0.9, "percent_on_the_guest": 31}, "lowest_empty_orbital": {"eV": 5.64, "percent_on_the_guest": 1}}, "+1": {"nearest_atoms_Å": {"O": [1.71, 1.72, 2.51], "Sc": [2.49]}, "largest_move_of_a_host_atom_Å": 1.35, "the_cell's_moment_μB": 0, "highest_filled_orbital": {"eV": 2.27, "percent_on_the_guest": 43}, "lowest_empty_orbital": {"eV": 5.91, "percent_on_the_guest": 2}}, "-1": {"nearest_atoms_Å": {"O": [1.66], "Sc": [2.31, 2.33, 2.46]}, "largest_move_of_a_host_atom_Å": 1.73, "the_cell's_moment_μB": 0, "highest_filled_orbital": {"eV": 2.38, "percent_on_the_guest": 45}, "lowest_empty_orbital": {"eV": 5.61, "percent_on_the_guest": 19}}, "-3": {"nearest_atoms_Å": {"Sc": [2.27, 2.32, 2.48, 2.49], "O": [2.72, 2.79]}, "largest_move_of_a_host_atom_Å": 2.39, "the_cell's_moment_μB": 0, "highest_filled_orbital": {"eV": 2.92, "percent_on_the_guest": 48}, "lowest_empty_orbital": {"eV": 5.97, "percent_on_the_guest": 2}}}}, "DD-RSH-CAM": {"moments_and_shares": "Hirshfeld's and Voronoi's, in our DFT code", "by_charge": {"+5": {"nearest_atoms_Å": {"O": [1.51, 1.51, 1.52, 1.52]}, "largest_move_of_a_host_atom_Å": 0.81, "the_cell's_moment_μB": 0, "highest_filled_orbital": {"eV": -0.21, "percent_on_the_guest": 0}, "lowest_empty_orbital": {"eV": 6.88, "percent_on_the_guest": 1}}, "+3": {"nearest_atoms_Å": {"O": [1.59, 1.59, 1.59], "Sc": [2.57]}, "largest_move_of_a_host_atom_Å": 0.92, "the_cell's_moment_μB": 0, "highest_filled_orbital": {"eV": 1.16, "percent_on_the_guest": 34}, "lowest_empty_orbital": {"eV": 7.03, "percent_on_the_guest": 1}}, "+1": {"nearest_atoms_Å": {"O": [1.69, 1.69, 2.57], "Sc": [2.48]}, "largest_move_of_a_host_atom_Å": 1.32, "the_cell's_moment_μB": 0, "highest_filled_orbital": {"eV": 2.7, "percent_on_the_guest": 45}, "lowest_empty_orbital": {"eV": 7.42, "percent_on_the_guest": 3}}, "-1": {"nearest_atoms_Å": {"O": [1.64], "Sc": [2.31, 2.33, 2.46]}, "largest_move_of_a_host_atom_Å": 1.73, "the_cell's_moment_μB": 0, "highest_filled_orbital": {"eV": 2.81, "percent_on_the_guest": 48}, "lowest_empty_orbital": {"eV": 7.06, "percent_on_the_guest": 21}}, "-3": {"nearest_atoms_Å": {"Sc": [2.28, 2.33, 2.47, 2.51], "O": [2.77, 2.81]}, "largest_move_of_a_host_atom_Å": 2.4, "the_cell's_moment_μB": 0, "highest_filled_orbital": {"eV": 3.32, "percent_on_the_guest": 51}, "lowest_empty_orbital": {"eV": 7.5, "percent_on_the_guest": 2}}}}}, "structure": {"host": {"relaxed_in": "r²SCAN", "relaxed_by": "our DFT code", "cell": {"a": 9.834}, "sites": [["Sc", "8a", 0, 0, 0], ["Sc", "24d", 0.2859, 0, 0.25], ["O", "48e", 0.0955, 0.1415, 0.6312]], "starting_structure": "a measured one from the Crystallography Open Database"}, "defect_in_r²SCAN": {"supercell_vectors_Å": [[0.0, 0.0, -9.834], [0.0, 9.834, 0.0], [9.834, 0.0, 0.0]], "the_16_nearest_atoms_from_the_guest_by_charge_Å": {"+5": [["O", 0.88, -0.84, -0.93], ["O", 0.88, 0.84, 0.93], ["O", -0.82, -0.97, 0.88], ["O", -0.82, 0.96, -0.88], ["O", -1.82, 1.34, 1.47], ["O", -1.82, -1.34, -1.47], ["Sc", 2.72, 0.0, 0.0], ["Sc", -2.74, 0.0, 0.0], ["Sc", -0.56, -0.15, -2.76], ["Sc", -0.56, 0.14, 2.76], ["Sc", -0.52, 2.75, 0.41], ["Sc", -0.52, -2.75, -0.41], ["O", 0.88, 1.22, -3.39], ["O", 0.88, -1.22, 3.39], ["O", 3.15, 1.28, -1.53], ["O", 3.15, -1.29, 1.54]], "+3": [["O", -0.19, -1.59, 0.22], ["O", -0.23, 0.19, -1.59], ["O", 1.59, 0.22, 0.18], ["Sc", 1.49, -1.5, -1.49], ["Sc", 0.85, 1.59, 1.96], ["Sc", -1.6, 1.95, -0.85], ["Sc", -1.96, -0.86, 1.59], ["O", 0.05, 2.72, 0.38], ["O", -0.38, -0.06, 2.73], ["O", -2.73, 0.37, -0.06], ["O", 2.32, 0.04, -2.43], ["O", 2.43, -2.34, 0.05], ["O", -0.06, -2.44, -2.33], ["Sc", 0.98, 1.57, -3.06], ["Sc", 3.05, -0.99, 1.57], ["Sc", -1.58, -3.06, -0.99]], "+1": [["O", 0.76, 0.54, -1.45], ["O", 0.57, -1.47, 0.71], ["O", -2.05, 1.08, 0.88], ["Sc", -1.58, -1.36, -1.36], ["Sc", 1.67, 2.22, -0.48], ["Sc", 2.07, -0.53, 1.89], ["O", 0.23, -2.11, -1.96], ["O", 2.83, 0.7, 0.35], ["Sc", -0.73, 1.82, 2.19], ["O", -2.26, -1.95, 0.45], ["O", -2.16, 0.44, -2.06], ["O", 0.53, 0.28, 3.05], ["O", 0.13, 3.05, 0.72], ["Sc", 1.74, -2.74, -0.62], ["Sc", -0.81, 1.89, -2.69], ["Sc", 1.4, -0.68, -3.09]], "-1": [["O", 0.76, 1.45, -0.3], ["Sc", -0.56, 1.03, -2.0], ["Sc", -0.52, -1.81, 1.39], ["Sc", 2.06, 0.52, 1.25], ["O", -1.63, 1.98, -0.3], ["Sc", 1.57, -1.64, -1.3], ["O", 0.79, -0.75, 2.69], ["O", 0.88, -0.29, -2.86], ["O", -2.03, -0.44, 2.24], ["O", 0.87, -2.94, 0.23], ["O", 0.95, 1.97, 2.21], ["O", -1.8, -2.58, -0.18], ["O", -1.86, -0.68, -2.46], ["O", 3.09, -0.7, -0.22], ["Sc", -0.4, 3.11, 0.99], ["Sc", -2.92, 1.11, 1.09]], "-3": [["Sc", -1.58, -0.3, -1.59], ["Sc", 1.51, -0.38, 1.72], ["Sc", 1.37, 1.81, -1.02], ["Sc", -0.96, 1.95, 1.24], ["O", 2.61, 0.63, 0.27], ["O", -2.54, 1.18, 0.16], ["O", 2.16, -1.79, 0.24], ["O", -0.36, -1.75, -2.33], ["O", -0.11, 0.72, 2.86], ["O", -0.21, 0.97, -2.78], ["O", -2.48, -1.67, -0.35], ["O", -0.09, -2.1, 2.41], ["Sc", 1.08, -2.81, -1.13], ["O", -0.19, 3.23, -0.24], ["Sc", -1.6, -2.84, 1.22], ["Sc", 1.14, -0.46, -3.3]]}}}, "notes": {"on all the methods": ["Charges from +5 to −3 were calculated, in a supercell of 80 atoms whose images lie 9.8 Å apart. There, at one mean-value k-point, away from Γ, VASP relaxed 120 defect structures with PBEsol, and then, with r²SCAN, the best at each charge that the defect held. A relaxation stops, often at its first step in the second functional, once it is predicted to gain under 4 meV more in the first or 8 meV in the second (16 after its first step), and that gain is counted. One that runs out of steps may have up to 50 meV left. The size correction (after Kumagai and Oba) uses a static permittivity of 15.6. Of the structures in PBEsol, 60 began from random places, at charges of +5, +3, +1, −1 and −3, and four of these came to no usable end. Where PBEsol left other forms near the best there, the lowest few were relaxed in r²SCAN too. Last, 18 in PBEsol began from the best structure of a nearby charge. That stage, with its finds carried to nearby charges, lowered the first supercell's own state by 0.23 eV at 0, 0.17 eV at −1, 0.75 eV at −2 and 0.68 eV at −3.", "Only its likeliest places and some random ones were calculated, so a lower one may have been missed.", "A guest that takes a host atom's site, and leaves that atom between the others, can count as this defect too, but the search often misses such forms. The values aren't compared with those of the two as separate defects, which may cost less.", "Only the nearest neighbours are listed, so longer bonds may be left out.", "Every value leaves out spin–orbit coupling, which in r²SCAN hardly changes the host's gap.", "The host was relaxed with its symmetry kept. On a coarser k-mesh that both codes took, VASP's gap with the supercell's PAW files differs from our DFT code's in HSE06 by −0.010 eV (−0.2%), and in DD-RSH-CAM by +0.015 eV (+0.2%).", "DD-RSH-CAM's share of exact exchange comes from the electronic permittivity in r²SCAN, and wasn't made self-consistent. Fitted to the screening in the random-phase approximation on r²SCAN's bands, its inverse range is 1.45 Å⁻¹.", "The search can still miss a lower structure. In 91 settled defects of a random sample, twelve further random starting structures at each charge that they held lowered the least energy at some Fermi level by over 0.1 eV in 11, in r²SCAN's first supercell. The median of those falls was 0.4 eV (17% of the gap), and the largest 1.9 eV. Counting unstable charges too, 27 of 424 states fell by over 0.1 eV. This record's values include no such further random structures.", "At a charge of 0 and −1, the stage with random starts replaced the search's earlier state, for a gain of under 0.5 eV. That earlier state didn't go on to any larger supercell or hybrid, where it could be the lower. ", "To scale any error here, 0.1 eV is 1.8% of this crystal's gap in HSE06. The tests and other runs of ours that the methods' notes cite mostly used earlier builds of the programs."], "on r²SCAN": ["Aligned by the mean electrostatic potential, HSE06's valence-band top lies 0.68 eV below r²SCAN's, and its conduction-band bottom 0.57 eV above r²SCAN's, whose gap is 4.45 eV with the supercell's settings. Unless it is said below, a deep level stays put while those edges move, so its depth changes by that edge's shift.", "With r²SCAN, VASP also relaxed the states that are stable or nearly so in a larger supercell, of 160 atoms whose images lie 13.9 Å apart, and corrected them likewise. That changed their energies by +0.01 eV at +5, +0.08 eV at +4, +0.09 eV at +3, +0.01 eV at +2, +0.05 eV at +1, −0.02 eV at 0, −0.10 eV at −1, −0.08 eV at −2 and −0.27 eV at −3. The results include those changes, while the structures and the relaxation that follows a capture are the first cell's. Any other charge takes the change of the nearest one that was repeated. Counting from the valence-band top, the first cell alone gave (+5/+3) at 2.19 eV; (+3/+1) at 3.43 eV; (+1/−1) at 3.88 eV; (−1/−3) at 4.64 eV.", "The level (+5/+3) takes more than one electron at once (negative U), and there the charge +4 lies 0.70 eV higher. The level (+3/+1) takes more than one electron at once (negative U), and there the charge +2 lies 0.68 eV higher. The level (+1/−1) takes more than one electron at once (negative U), and there the charge 0 lies 0.55 eV higher. The level (−1/−3) takes more than one electron at once (negative U), and there the charge −2 lies 0.49 eV higher.", "At a charge of −3, it has 4 Sc at 2.26 to 2.50 Å and 1 O at 2.70 Å, and one O atom has moved 2.4 Å away from it. At a charge of −1, it has 1 O at 1.66 Å, and one O atom has moved 1.7 Å away from it. At a charge of +1, it has 2 O at 1.73 Å, and one Sc atom has moved 1.4 Å away from it. At a charge of +3, it has 3 O at 1.62 Å, and one Sc atom has moved 1.0 Å away from it. At a charge of +5, it has 4 O at 1.54 Å, and 2 O atoms have moved 0.8 Å towards it.", "At a charge of −3 the defect can capture a hole from the valence-band top, which frees 4.06 eV. The atoms then rearrange, by 15.9 amu^½ Å in mass-weighted distance, and give 1.04 eV to phonons, so the emission peaks at 3.02 eV. Of that relaxation, 0.35 eV is the correction for the cell's size, mostly for the ions' polarisation beyond it. The motion and its forces are only those within the cell. An atom moves by 1.5 Å or more, even to the nearest copy of the final structure. Any error in HSE06's gap passes into these energies. So this capture's relaxation probably includes a step from one well to another, which one pair of parabolas doesn't describe, and no phonon energy, Huang–Rhys factor, barrier or width is given. This capture is at the level (−2/−3), 4.06 eV above the valence-band top and 1.63 eV below the conduction-band bottom. That isn't among the levels above, since the state at a charge of −2 misses being stable by 0.49 eV where it comes nearest. In that state, with one unpaired electron and 67% of the atoms' spin on one Sc, one P and one O, it has 1 O at 1.94 Å and 2 Sc at 2.28 to 2.31 Å, and one O atom has moved 1.9 Å away from it. The hole is taken from its band's edge, though by this method it first traps itself in this crystal, by 0.43 eV, which would lower the zero-phonon line by as much. In our tests of an earlier version of this method in GaN, emission peaks were 0.15 to 0.9 eV too low, or 4 to 26% of its gap.", "At a charge of +5 the correction for the cell's size is 4.0 eV. It takes the charge as a point, and hasn't been tested here at so high a charge, so what rests on that state is less sure than usual.", "With the Fermi level less than 1.91 eV above the valence-band top its energy is below zero, so it would form until it had pushed the Fermi level back.", "The size correction reaches 4.0 eV in the first supercell, so the energy at a charge of +5, +4 and +3 is less sure. HSE06 often makes so wide a gap too narrow, by a few tenths of an eV or, in the widest, by over 2 eV, so levels may lie further from one edge or both than is given, and one just inside the true gap may be missed. The edges' error also passes into the formation energies of charged states, and of those with a shallow or localised carrier.", "The chemical potentials rest on energies at 0 K in r²SCAN, by our DFT code, of the elements, the host and any competing phases, each relaxed within its symmetry and searched for lower magnetic states in small cells. Those phases were picked from lists of known and predicted crystals by earlier calculations and learned potentials' estimates, so one may have been missed. Unmeasured cells that seem to be only the host with a little of the guest weren't counted.", "At a charge of −1 it has in effect taken one O's site in the first supercell, so the atom without a site is the host's.", "At a charge of −3 it has pushed one O so far that it may have taken that atom's site, and left that atom as the interstitial. The two may then cost less apart."], "on HSE06": ["Our DFT code then relaxed the perfect cell and nine of the defect's structures in HSE06, on the same lattice. The perfect cell's atoms moved by up to 0.01 Å, which gained 0.01 eV, and the defect's structures were given the same moves beforehand. The valence-band top and the gap of 5.71 eV are HSE06's by our DFT code for the crystal's own cell, whose atoms were relaxed likewise, but on a k-mesh and with its symmetry kept. That widened the gap by 0.02 eV.", "At each structure's end our DFT code searched for a lower electronic state, with the net spin free. The atoms were held in that search, so it can miss a state that is lower only once they have moved. For the states that count it found none more than 0.03 eV lower.", "With r²SCAN, VASP also relaxed the states that are stable or nearly so in a larger supercell, of 160 atoms whose images lie 13.9 Å apart, and corrected them likewise. That changed their energies by +0.01 eV at +5, +0.08 eV at +4, +0.09 eV at +3, +0.01 eV at +2, +0.05 eV at +1, −0.02 eV at 0, −0.10 eV at −1, −0.08 eV at −2 and −0.27 eV at −3. HSE06 wasn't run in that cell, and its energies at those charges are given the same changes. Any other charge takes the change of the nearest one that was repeated.", "As the Fermi level rises through the gap, the defect's charge goes from +5 to +3, then +1, then −1, then −3. (+5/+3) lies 2.52 eV above the valence-band top and 3.19 eV below the conduction-band bottom. It takes more than one electron at once (negative U), and there the charge +4 lies 1.12 eV higher. (+3/+1) lies 3.57 eV above the valence-band top and 2.14 eV below the conduction-band bottom. It takes more than one electron at once (negative U), and there the charge +2 lies 0.76 eV higher. (+1/−1) lies 3.93 eV above the valence-band top and 1.78 eV below the conduction-band bottom. It takes more than one electron at once (negative U), and there the charge 0 lies 0.60 eV higher. (−1/−3) lies 4.63 eV above the valence-band top and 1.08 eV below the conduction-band bottom. It takes more than one electron at once (negative U), and there the charge −2 lies 0.63 eV higher.", "Counting from the valence-band top, the study from r²SCAN's energies, in HSE06's gap of 5.69 eV on r²SCAN's structure, has (+5/+3) at 2.23 eV; (+3/+1) at 3.41 eV; (+1/−1) at 3.81 eV; (−1/−3) at 4.55 eV.", "At a charge of −3, it has 4 Sc at 2.27 to 2.49 Å and 1 O at 2.72 Å, and one O atom has moved 2.4 Å away from it. At a charge of −1, it has 1 O at 1.66 Å, and one O atom has moved 1.7 Å away from it. At a charge of +1, it has 2 O at 1.72 Å, and one Sc atom has moved 1.3 Å away from it. At a charge of +3, it has 3 O at 1.61 Å, and one Sc atom has moved 1.0 Å away from it. At a charge of +5, it has 4 O at 1.53 Å, and 2 O atoms have moved 0.8 Å towards it.", "The defect's own relaxation in HSE06 gained 0.04 eV at +5, 0.04 eV at +4, 0.04 eV at +3, 0.05 eV at +2, 0.04 eV at +1, 0.02 eV at 0, 0.02 eV at −1, 0.03 eV at −2 and 0.07 eV at −3.", "At a charge of +5 the correction for the cell's size is 2.9 eV. It takes the charge as a point, and hasn't been tested here at so high a charge, so what rests on that state is less sure than usual.", "HSE06 often makes so wide a gap too narrow, by a few tenths of an eV or, in the widest, by over 2 eV, so levels may lie further from one edge or both than is given, and one just inside the true gap may be missed.", "At a charge of −1 and −3 it has in effect taken one O's site in the first supercell, so the atom without a site is the host's."], "on DD-RSH-CAM": ["Our DFT code then relaxed the perfect cell and nine of the defect's structures in DD-RSH-CAM, on the same lattice. The perfect cell's atoms moved by up to 0.01 Å, which gained 0.05 eV, and the defect's structures were given the same moves beforehand. The valence-band top and the gap of 7.28 eV are DD-RSH-CAM's by our DFT code for the crystal's own cell, whose atoms were relaxed likewise, but on a k-mesh and with its symmetry kept. That widened the gap by 0.05 eV. DD-RSH-CAM's share of exact exchange falls from 100% at short range to 24% at long range, which is the inverse of the crystal's electronic permittivity, and is half way between at 0.3 Å.", "At each structure's end our DFT code searched for a lower electronic state, with the net spin free. The atoms were held in that search, so it can miss a state that is lower only once they have moved. For the states that count it found none more than 0.03 eV lower.", "With r²SCAN, VASP also relaxed the states that are stable or nearly so in a larger supercell, of 160 atoms whose images lie 13.9 Å apart, and corrected them likewise. That changed their energies by +0.01 eV at +5, +0.08 eV at +4, +0.09 eV at +3, +0.01 eV at +2, +0.05 eV at +1, −0.02 eV at 0, −0.10 eV at −1, −0.08 eV at −2 and −0.27 eV at −3. DD-RSH-CAM wasn't run in that cell, and its energies at those charges are given the same changes. Any other charge takes the change of the nearest one that was repeated.", "As the Fermi level rises through the gap, the defect's charge goes from +5 to +3, then +1, then −1, then −3. (+5/+3) lies 3.52 eV above the valence-band top and 3.76 eV below the conduction-band bottom. It takes more than one electron at once (negative U), and there the charge +4 lies 1.29 eV higher. (+3/+1) lies 4.51 eV above the valence-band top and 2.77 eV below the conduction-band bottom. It takes more than one electron at once (negative U), and there the charge +2 lies 0.79 eV higher. (+1/−1) lies 4.81 eV above the valence-band top and 2.47 eV below the conduction-band bottom. It takes more than one electron at once (negative U), and there the charge 0 lies 0.59 eV higher. (−1/−3) lies 5.51 eV above the valence-band top and 1.77 eV below the conduction-band bottom. It takes more than one electron at once (negative U), and there the charge −2 lies 0.72 eV higher.", "Counting from the valence-band top, the study from r²SCAN's energies, in HSE06's gap of 5.7 eV, has (+5/+3) at 2.23 eV; (+3/+1) at 3.41 eV; (+1/−1) at 3.81 eV; (−1/−3) at 4.55 eV. That puts (+5/+3) 3.46 eV, (+3/+1) 2.28 eV, (+1/−1) 1.89 eV and (−1/−3) 1.14 eV below HSE06's conduction-band bottom.", "At a charge of −3, it has 4 Sc at 2.28 to 2.51 Å and 1 O at 2.77 Å, and one O atom has moved 2.4 Å away from it. At a charge of −1, it has 1 O at 1.64 Å, and one O atom has moved 1.7 Å away from it. At a charge of +1, it has 2 O at 1.69 Å, and one Sc atom has moved 1.3 Å away from it. At a charge of +3, it has 3 O at 1.59 Å, and one Sc atom has moved 0.9 Å away from it. At a charge of +5, it has 4 O at 1.52 Å, and 2 O atoms have moved 0.8 Å towards it.", "The defect's own relaxation in DD-RSH-CAM gained 0.13 eV at +5, 0.12 eV at +4, 0.12 eV at +3, 0.13 eV at +2, 0.10 eV at +1, 0.05 eV at 0, 0.04 eV at −1, 0.08 eV at −2 and 0.16 eV at −3.", "At a charge of +5 the correction for the cell's size is 3.0 eV. It takes the charge as a point, and hasn't been tested here at so high a charge, so what rests on that state is less sure than usual.", "In our tests on oxides of Zn, Cd or main-group metals, DD-RSH-CAM's gap was usually wider than the measured one, in nine of them by 0.7 eV on average. So this gap may be too wide, and levels may lie nearer one edge or both than is given.", "At a charge of −1 and −3 it has in effect taken one O's site in the first supercell, so the atom without a site is the host's."]}, "run_times": ["HSE06 single point, with a search for lower states, in our DFT code (80 atoms): 18 s on one H200.", "HSE06 relaxation, with a search for lower states, in our DFT code (80 atoms): 15 s on one H200.", "HSE06 band edges of the host in our DFT code (40 atoms): 44 s on 16 vCPUs (AMD EPYC).", "HSE06 relaxation of the host's own cell in our DFT code (40 atoms): 368 s on 8 vCPUs (Intel Xeon).", "HSE06 band edges of the host in our DFT code (40 atoms): 79 s on 8 vCPUs (AMD EPYC).", "HSE06 relaxation, with a search for lower states, in our DFT code, 9 runs (81 atoms): 564 to 2,440 s each on 8 vCPUs (AMD EPYC, Intel Xeon).", "DD-RSH-CAM single point, with a search for lower states, in our DFT code (80 atoms): 509 s on 8 vCPUs (AMD EPYC).", "DD-RSH-CAM relaxation, with a search for lower states, in our DFT code, 10 runs (80 to 81 atoms): 453 to 6,277 s each on 8 vCPUs (AMD EPYC, Intel Xeon).", "DD-RSH-CAM band edges of the host in our DFT code, 2 runs (40 atoms): 67 to 193 s each on 16 vCPUs (AMD EPYC, Intel Xeon).", "DD-RSH-CAM relaxation of the host's own cell in our DFT code (40 atoms): 847 s on 8 vCPUs (Intel Xeon).", "HSE06 single point of a reference in our DFT code (4 atoms): 20 s on 8 vCPUs (AMD EPYC).", "r²SCAN single point, with a search for lower states, in our DFT code, 6 runs (80 to 81 atoms): 55 to 261 s each on 8 vCPUs (AMD EPYC, Intel Xeon).", "r²SCAN single point of a reference in our DFT code (4 atoms): 3 s on 8 vCPUs (AMD EPYC).", "G₀W₀ of the host in our DFT code (40 atoms): 17 s on 16 vCPUs (AMD EPYC).", "G₀W₀ of a doped supercell in our DFT code, 4 runs (81 atoms): 94 to 249 s each on 16 vCPUs (AMD EPYC, Intel Xeon)."]}